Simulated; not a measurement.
{"formula": "Ti3Nb2B6", "space_group": "Cmmm", "property": "relaxed structure and formation energy", "method": {"name": "r²SCAN", "program": "dft", "known_error": "On alloys and other crystals with few anions or none in our tests, it missed measured formation enthalpies by 0.05 eV per atom and volumes by 1.5% on average. Its competing phases and elements may have used any of our builds. Put on one zero, their energies agreed within 0.13 meV per atom in nine of ten, but about one magnetic run in fifty ended in another state."}, "notes": ["A learned potential took the relaxation's first steps, and DFT finished it. No distortion of lower symmetry was looked for, except any that an order of spins or orbitals brings, so the crystal may be unstable against one.", "The hull is built from a list of measured and predicted phases of these elements, in the same method. Most of those were relaxed by a learned potential and then loosely by DFT, which in a few left the potential's cell as it was.", "In our tests the cohesive energies of 22 transition metals missed by 0.4 eV per atom on average, and a compound carries its elements' errors in proportion.", "The states at the Fermi level are averaged over about 0.1 eV.", "A label such as Ti1 counts that element's sites, in the structure's order.", "The formation energy is relative to ω-Ti (lower in r²SCAN than its usual form), bcc Nb and α-rhombohedral B.", "Our list of phases has no other structure of this formula, so none was compared."], "values": {"formation_energy_eV_per_atom": -0.945, "energy_above_hull_meV_per_atom": 0, "cohesive_energy_eV_per_atom": 6.77, "band_gap_eV": 0.0, "states_at_fermi_level_per_eV_per_atom": 0.3, "unenhanced_sommerfeld_coefficient_mJ_per_K2_per_mol_of_atoms": 0.71, "density_g_per_cm3": 5.77, "volume_Å3_per_atom": 10.32, "magnetic_order": "none", "dimensions_of_bonding": 3, "is_polar": false, "nearest_neighbours_Å": {"B–B": 1.75, "Ti–B": 2.33, "Nb–B": 2.38}, "neighbours": {"Ti1": "12 B (8 at 2.41 and 4 at 2.43 Å) and 8 Ti (4 at 2.97, 2 at 3.07 and 2 at 3.27 Å)", "Ti2": "7 B (2 at 2.33, 4 at 2.36 and 1 at 2.61 Å), 4 Nb at 2.88 Å and 6 Ti (2 at 2.97, 2 at 3.07 and 2 at 3.27 Å)", "Nb": "7 B (4 at 2.38, 2 at 2.43 and 1 at 2.55 Å), 4 Ti at 2.88 Å and 6 Nb (2 at 3.01, 2 at 3.07 and 2 at 3.27 Å)", "B1": "2 B at 1.83 Å (114° apart), 6 Nb (4 at 2.38 and 2 at 2.43 Å) and 1 Ti at 2.61 Å", "B2": "2 B at 1.79 Å (118° apart), 6 Ti (4 at 2.36 and 2 at 2.43 Å) and 1 Nb at 2.55 Å", "B3": "3 B (1 at 1.75 and 2 at 1.79 Å) and 6 Ti (2 at 2.33 and 4 at 2.41 Å)"}, "lowest_mixture_of_other_formulas": [{"formula": "TiNb3B4", "space_group": "Pmm2", "share_of_atoms": 0.485, "formation_energy_eV_per_atom": -0.872, "structure_is_by_analogy": true}, {"formula": "Ti3B4", "space_group": "Immm", "share_of_atoms": 0.424, "formation_energy_eV_per_atom": -0.993, "structure_is_from": "the Materials Project"}, {"formula": "TiB2", "space_group": "P6/mmm", "share_of_atoms": 0.091, "formation_energy_eV_per_atom": -1.115, "structure_is_from": "the Materials Project"}], "energy_above_that_mixture_meV_per_atom": 0}, "structure": {"cell": {"a": 3.073, "b": 22.567, "c": 3.275}, "sites": [["Ti", "2a", 0, 0, 0], ["Ti", "4i", 0, 0.3875, 0], ["Nb", "4j", 0, 0.1926, 0.5], ["B", "4i", 0, 0.272, 0], ["B", "4j", 0, 0.0797, 0.5], ["B", "4j", 0, 0.4611, 0.5]], "relaxed_in": "r²SCAN", "before_relaxation": {"source": "a calculated one from the Open Quantum Materials Database", "space_group": "Cmmm", "cell": {"a": 3.08, "b": 22.616, "c": 3.28}, "sites": [["Ti", "2a", 0, 0, 0], ["Ti", "4i", 0, 0.3875, 0], ["Nb", "4j", 0, 0.1922, 0.5], ["B", "4i", 0, 0.2719, 0], ["B", "4j", 0, 0.0796, 0.5], ["B", "4j", 0, 0.4612, 0.5]]}}, "notes_on_the_results": {"notes": ["The relaxed crystal is itself among the listed phases, one from OQMD.", "No lower state came from starting with parallel spins."]}, "run_times": {"relaxation_and_ground_state": ["The learned potential PET-MAD, first guess at the structure, which DFT may not use (11 atoms): 13 s on 4 vCPUs (Intel Xeon).", "r²SCAN single point, 5 runs (11 atoms): from 9 s (432 k-points, light settings) to 14 s (432 k-points, spin-polarised, light settings) on 4 vCPUs, summing to 58 s.", "r²SCAN relaxation (11 atoms, 495 k-points, 6 steps): 53 s on 4 vCPUs (AMD EPYC 7R43).", "r²SCAN single point with band energies (11 atoms, 560 k-points, bands at 429 k-points): 26 s on 4 vCPUs (Intel Xeon 6975P-C).", "Together these used 10 vCPU-minutes."]}}